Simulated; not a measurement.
{"formula": "FeRhIr2", "space_group": "P4/mmm", "property": "relaxed structure and formation energy", "method": {"name": "r²SCAN", "program": "dft", "known_error": "On magnetic metals in our tests, it missed measured formation enthalpies by 0.08 eV per atom and volumes by 2% on average. Its competing phases and elements may have used any of our builds. Put on one zero, their energies agreed within 0.13 meV per atom in nine of ten, but about one magnetic run in fifty ended in another state."}, "notes": ["A learned potential took the relaxation's first steps, and DFT finished it. No distortion of lower symmetry was looked for, except any that an order of spins or orbitals brings, so the crystal may be unstable against one.", "The values with spin–orbit coupling rest on a further run, with no atom moved and the spins started along c. All the others leave it out.", "The hull is built from a list of measured and predicted phases of these elements, in the same method. Most of those were relaxed by a learned potential and then loosely by DFT, which in a few left the potential's cell as it was.", "In our tests the cohesive energies of 22 transition metals missed by 0.4 eV per atom on average, and a compound carries its elements' errors in proportion.", "The states at the Fermi level are averaged over about 0.1 eV.", "The formation energy is relative to ferromagnetic bcc Fe, fcc Rh and fcc Ir.", "Our list of phases has no other structure of this formula, so none was compared.", "r²SCAN puts the magnetic metals Cr, Fe and Co too low in energy beside many of their compounds, so one that has been made can seem unstable, most of all where that element is among its competing phases. In our tests, the formation energies of CoSb, Co₂P, Zr₂Co, HfCo₂, FeGe, FeSi and Cr₃Si lay about 0.1 to 0.2 eV per atom above measured ones, but those of Pt's alloys with Cr or Fe (CrPt₃, FePt, FePt₃ and Fe₃Pt) lay about as far below.", "r²SCAN can give a metal moments that are too large, or that the real one lacks, and can choose the wrong order."], "structure": {"cell": {"a": 2.712, "c": 7.381}, "sites": [["Fe", "1a", 0, 0, 0], ["Rh", "1b", 0, 0, 0.5], ["Ir", "2h", 0.5, 0.5, 0.2402]], "relaxed_in": "r²SCAN", "before_relaxation": {"source": "a calculated one from the Alexandria database", "space_group": "P4/mmm", "cell": {"a": 2.713, "c": 7.473}, "sites": [["Fe", "1a", 0, 0, 0], ["Rh", "1b", 0, 0, 0.5], ["Ir", "2h", 0.5, 0.5, 0.2396]]}}, "values": {"formation_energy_eV_per_atom": -0.075, "energy_above_hull_meV_per_atom": 53, "cohesive_energy_eV_per_atom": 6.16, "band_gap_eV": 0.0, "states_at_fermi_level_per_eV_per_atom": 0.88, "unenhanced_sommerfeld_coefficient_mJ_per_K2_per_mol_of_atoms": 2.07, "density_g_per_cm3": 16.61, "volume_Å3_per_atom": 13.57, "magnetic_order": "antiferromagnetic", "kind_of_order_is_decided_in_this_method": true, "net_moment_μB_per_formula_unit": 0.0, "formation_energy_with_spin_orbit_eV_per_atom": -0.082, "band_gap_with_spin_orbit_eV": 0.0, "states_at_fermi_level_with_spin_orbit_per_eV_per_atom": 0.91, "dimensions_of_bonding": 3, "is_polar": false, "nearest_neighbours_Å": {"Fe–Ir": 2.61, "Rh–Rh": 2.71}, "neighbours": {"Fe": "8 Ir at 2.61 Å and 4 Fe at 2.71 Å [cuboctahedron]", "Rh": "4 Rh at 2.71 Å and 8 Ir at 2.71 Å [cuboctahedron]", "Ir": "4 Fe at 2.61 Å, 4 Ir at 2.71 Å and 4 Rh at 2.71 Å [cuboctahedron]"}, "shortest_distances_of_other_pairs_Å": {"Fe–Rh": 3.69}, "lowest_mixture_of_other_formulas": [{"formula": "FeIr7", "space_group": "Fm-3m", "share_of_atoms": 0.444, "formation_energy_eV_per_atom": -0.071, "structure_is_from": "Alexandria"}, {"formula": "FeRh", "space_group": "Pm-3m", "share_of_atoms": 0.389, "formation_energy_eV_per_atom": -0.235, "structure_is_from": "the Materials Project"}, {"formula": "RhIr2", "space_group": "Immm", "share_of_atoms": 0.167, "formation_energy_eV_per_atom": -0.027, "structure_is_from": "Alexandria"}], "energy_above_that_mixture_meV_per_atom": 53}, "run_times": {"relaxation_and_ground_state": ["The learned potential PET-OMat, first guess at the structure, which DFT may not use (4 atoms): 8 s on 4 vCPUs (AMD EPYC).", "r²SCAN single point, 15 runs: from 5 s (4 atoms, 588 k-points, light settings) to 46 s (8 atoms, 810 k-points, spin-polarised) on 4 vCPUs (Intel Xeon), summing to 4.0 min.", "r²SCAN single point, 3 runs (16 atoms, spin-polarised, light settings): from 16 s (150 k-points) to 30 s (320 k-points) on 16 vCPUs (Intel Xeon), summing to 66 s.", "r²SCAN relaxation (4 atoms, 726 k-points, spin-polarised, 6 steps): 41 s on 4 vCPUs (Intel Xeon).", "r²SCAN relaxation, 5 runs (spin-polarised): from 8 s (8 atoms, 384 k-points, 5 steps) to 40 s (16 atoms, 192 k-points, 6 steps) on 16 vCPUs (Intel Xeon), summing to 1.9 min.", "r²SCAN single point with band energies (8 atoms, 810 k-points, bands at 205 k-points, spin-polarised): 16 s on 16 vCPUs (Intel Xeon).", "r²SCAN single point with density of states (8 atoms, 216 k-points, 1,728-point k-mesh for the density of states, spin-polarised): 11 s on 16 vCPUs (Intel Xeon).", "r²SCAN+SOC single point with density of states (8 atoms, 216 k-points, 1,728-point k-mesh for the density of states): 35 s on 16 vCPUs (Intel Xeon).", "Together these used 83 vCPU-minutes."]}}